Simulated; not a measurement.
{"formula": "Rb5CuCl6", "space_group": "C2/m", "property": "spin–orbit splittings at the band edges", "method": {"name": "r²SCAN with spin–orbit coupling", "program": "dft", "known_error": "In our tests on 11 semiconductors with no atom heavier than tellurium, r²SCAN's split-off energies were typically 5% under the measured ones (in Carrier and Wei, arXiv:cond-mat/0403409), while its gaps are usually too narrow, and its spin splittings have had only one test against measurement (Sakano et al., arXiv:1205.3005)."}, "notes": ["The bands, and so the gap, were made self-consistent with spin–orbit coupling, with no atom moved.", "The crystal has an inversion, which with time reversal keeps every level twofold, so no band's spins are split.", "Coordinates of k are in the reciprocal axes of the conventional cell.", "The remaining notes are on the crystal's structure and ground state.", "r²SCAN binds monovalent Cu in halides too weakly against divalent Cu and the metal, by 0.3 to 0.5 eV for each Cu atom in our tests against measurement. So it makes the real CuCl, CuBr and CuI unstable, and halides with less Cu too stable.", "r²SCAN+rVV10 puts Cu's and Ag's filled d levels too high, so such a compound's gap is typically 1 to 2 eV too narrow, and can close."], "values": {"r²SCAN_gap_without_the_coupling_eV": 2.95, "r²SCAN_gap_with_the_coupling_eV": 2.92, "valence_top_at": "zone-boundary point k = (0.5, 0.5, 0)", "conduction_bottom_at": "Γ", "valence_spin_splitting_meV": 0, "valence_spin_splitting_coefficient_α_eV_Å": 0, "conduction_spin_splitting_meV": 0, "conduction_spin_splitting_coefficient_α_eV_Å": 0}, "structure": {"cell": {"a": 7.842, "b": 13.574, "c": 7.837, "beta": 107.05}, "sites": [["Rb", "2a", 0, 0, 0], ["Rb", "4g", 0, 0.3435, 0], ["Rb", "4h", 0, 0.1777, 0.5], ["Cu", "2d", 0, 0.5, 0.5], ["Cl", "4i", 0.3188, 0, 0.6627], ["Cl", "8j", 0.233, 0.1702, 0.2319]], "relaxed_in": "r²SCAN+rVV10", "starting_structure": "a calculated one from the Alexandria database"}, "ground_state": {"method": "r²SCAN+rVV10", "program": "dft", "energy_above_hull_meV_per_atom": 86, "magnetic_order": "none"}, "notes_on_the_results": {"notes": ["Without the coupling, neither edge is a threefold level that lies clear of the other bands, so no split-off energy is given."]}, "run_times": {"this_property": ["r²SCAN single point (12 atoms, 3×3×3 k-mesh): 11 s on 4 vCPUs (Intel Xeon).", "r²SCAN single point (12 atoms, 5×5×5 k-mesh): 14 s on 16 vCPUs (Intel Xeon).", "r²SCAN single point with band energies (12 atoms, 3×3×3 k-mesh, bands at 81 k-points): 9 s on 16 vCPUs (Intel Xeon).", "r²SCAN single point with band energies (12 atoms, 3×3×3 k-mesh, bands at 34 k-points): 21 s on 4 vCPUs (Intel Xeon).", "r²SCAN+SOC single point with band energies (12 atoms, 3×3×3 k-mesh, with a search for the band edges over many further k-points): 11 s on 16 vCPUs (Intel Xeon).", "Together these used 11 vCPU-minutes."]}}